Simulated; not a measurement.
{"formula": "Ta4NiRh", "space_group": "I422", "property": "electric field gradients and quadrupole couplings", "method": {"name": "r²SCAN", "program": "our DFT code", "known_error": "In our tests on 74 crystals, 83 quadrupole couplings of various elements lay typically 10% from the measured ones, and within 25% four times in five, though small ones can be far off."}, "notes": ["The gradients are for atoms at rest. Vzz is the tensor's principal value of largest size. A coupling is the size of eQVzz/h, for the isotope's tabulated quadrupole moment Q (Stone, IAEA, INDC(NDS)-0833, 2021).", "Spin–orbit coupling is left out, which can move the gradients at and beside Ta. In our tests it moved some heavy elements' by next to nothing, and Bi's in Bi₂Se₃ by over half.", "The gradient at Ni is less sure than the known error says. In our repeats of gradients over 0.3 × 10²¹ V/m² that passed our other checks, our DFT code's and VASP's sizes differed by over a quarter at 17 of 48 sites of Ni and 12 of 44 of Ir, against 4% of all others."], "caution": "Some of these results are doubtful; see the notes after them.", "structure": {"cell": {"a": 6.243, "c": 4.992}, "sites": [["Ta", "8j", 0.3425, 0.8425, 0.25], ["Ni", "2a", 0, 0, 0], ["Rh", "2b", 0, 0, 0.5]], "relaxed_in": "r²SCAN", "starting_structure": "a guess, made by putting other elements into another crystal's structure, and relaxing or resizing it with learned potentials"}, "values": {"sites": {"Ta": {"Vzz_1e21_V_per_m2": 7.76, "asymmetry": 0.32, "isotope": "181Ta", "quadrupole_coupling_size_MHz": 595, "highest_NQR_line_MHz": 126}, "Ni": {"Vzz_1e21_V_per_m2": 1.28, "asymmetry": 0.0, "Vzz_axis": "along c (towards a neighbouring Rh)", "isotope": "61Ni", "quadrupole_coupling_size_MHz": 5.01, "highest_NQR_line_MHz": 2.5}, "Rh": {"Vzz_1e21_V_per_m2": -1.56, "asymmetry": 0.0}}}, "ground_state": {"method": "r²SCAN", "program": "our DFT code", "energy_above_hull_meV_per_atom": 42, "magnetic_order": "none"}, "notes_on_the_results": {"notes": ["By Löwdin's projections, Ni's d orbitals hold 8.71 electrons, and dxy + dx²−y² − (dxz + dyz)/2 − dz² is +0.07, with z along the axis of Vzz. These counts move charge from anions to cations, so they compare only between sites with like neighbours, and to about 0.03 electron. A positive imbalance makes Vzz more positive, but uneven p orbitals, which aren't counted, often outweigh it.", "At Ta and Rh, a coarser mesh of k-points may change the gradient by up to a quarter, or by 0.04 × 10²¹ V/m² where it is small."]}, "run_times": {"this_property": ["Our DFT code, r²SCAN single point with electric field gradients (6 atoms, 17×17×17 k-mesh): 22 s on 16 vCPUs (AMD EPYC).", "Our DFT code, r²SCAN single point with electric field gradients (6 atoms, 13×13×13 k-mesh): 43 s on 4 vCPUs (AMD EPYC).", "Our DFT code, r²SCAN single point (6 atoms, 10×10×10 k-mesh): 25 s on 4 vCPUs (AMD EPYC).", "Together these used 10 vCPU-minutes."]}}